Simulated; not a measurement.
{"fragment": "SiH3N(CH3)2", "formula": "SiC2H9N", "covered_by": "N(CH3)2*, 5 in the cell, or 4.0 a nm²", "face": "tetragonal WSi₂(112)", "about": "Part of a network of reactions for the thermal atomic layer deposition of WSi2 on itself. The slab was cut from the crystal at rev-vdW-DF2's lattice (a = 3.226, c = 7.858 Å), and is 8.4 Å thick, with its lowest 57% of atoms held and Si outermost. In rev-vdW-DF2 it had the lowest surface energy of 19 endings of 9 low-index faces that aren't polar, each in its smallest cell, at chemical potentials midway between those of the film's equilibria with its two neighbouring solids. In rev-vdW-DF2's tests of this slab with Cl, CO and an adatom, a finer k-mesh than the energies' moved an energy of adsorption by up to 0.005 eV (0.3%), a wider cell (where the site was the same) by 0.04 eV (2.4%), and more held layers by 0.09 eV (5.5%), where the percentages are of those energies' mean size. Its outer atoms shift off their symmetric places, in patterns that lie within 0.02 eV a cell of one another. The film is taken to be this form of the crystal, though it may grow in another, or be amorphous.", "method": "Plane-wave PAW DFT in our DFT code. rev-vdW-DF2 made the structures and vibrations, from starts that learned potentials proposed, and r²SCAN+rVV10, optB88-vdW and RPBE are single points on those structures. optB88-vdW is close kin to rev-vdW-DF2, so their agreement shows little. RPBE has no dispersion, so it binds large fragments too weakly, to the slab and to each other. A star marks what is adsorbed. Energies are electronic, with no zero-point energy unless they say so. PET-MAD ran with D3 dispersion. The slab is W24Si60, with its lowest 48 atoms held, in a cell of 1.24 nm² by 30 Å, with a dipole correction. Its k-mesh is 2×2 shifted for structures and 3×3 for energies, which are extrapolated from a Gaussian smearing of 0.2 eV. Each energy had a search for lower electronic states. rev-vdW-DF2's also tested for a magnet, and the other methods have spin only where it found one. In a bond or a structure the slab's atoms are marked (s) and the layer's (l), and z is from the slab's highest atom under the layer alone. Atoms count as bonded within 1.22 times the sum of their covalent radii plus 0.1 Å, and hollows of different stacking aren't told apart. Wavenumbers are with the slab held still, so by the reduced mass the stretch of a bond to one of its atoms is too low, by up to about half where that atom is much the lighter. The layer is held still too, so the stretch of a heavy atom's bond to one of its light atoms can be several times too low. The layer's copies are spectators, and whatever the equation names is added to them. Every structure has that same count, which stay whole on the slab but are arranged anew, and its energy is taken against the layer alone, as its own search arranged it, which needn't be the lowest way. What is added can squeeze the spectators into the rest of a small cell, which can cost more than on a wide face at this coverage. Only a metal atom that is added, bare or in a complex, may bond to spectators, and not if one of its ligands is their like. Any other bond to one counts as another species, and so as another step. Whether such a layer would form, or last at a process's temperature, isn't tested here.", "the_layer_alone_in_rev-vdW-DF2": {"copies_by_their_bonds": {"N to 1 Si": 5}}, "known_errors": ["Against 9 binding energies of H, O and small molecules on Ru, Rh and Ir, derived from measurements, the mean absolute error was 0.33 eV (29% of the mean size) in rev-vdW-DF2, 0.49 (43%) in r²SCAN+rVV10, 0.33 (29%) in optB88-vdW and 0.29 (25%) in RPBE. In rev-vdW-DF2, all of them were too strong. RPBE's error is mostly that of NH₃ and two alkanes, which it binds too weakly or not at all. In rev-vdW-DF2, 7 differences between them of over 0.2 eV (0.61 on average) were 25% off, and 100% had the right sign. So rev-vdW-DF2 missed our pass mark (0.2 eV and 25%, with differences under 50% off and 85% right in sign). Trends between faces are barely tested. No measured case had a halogen, a precursor or a large ligand, or was on Mo or a compound.", "That check is of clean faces. Among spectators only two values were checked, water's binding among O on Ru and CO's barrier to burning among O on Rh (with 0.44 of a layer, against the measured 0.5), and the mean absolute error was 0.18 eV (20% of the mean size) in rev-vdW-DF2, 0.33 (37%) in r²SCAN+rVV10, 0.18 (21%) in optB88-vdW and 0.27 (30%) in RPBE. These are too few for a pass.", "A lower arrangement may exist. A fragment that is no step's reactant has seldom had such a start.", "Of 161 random states and tops on covered faces, a search twice as long from another seed found one lower by over 0.1 eV for 29 (18%), by 1.12 eV at most, and only a higher one for 25. It found one for 1 of the 2 that had none.", "In 14 random cases with no spin in the narrower cells, VASP's r²SCAN+rVV10 gave the saddles' heights over their two ends within 0.008 eV of this program's on average (1.0% of their mean size), and 0.04 eV at worst."], "search": "The learned potential PET-MAD relaxed 56 starts, and then 32 changes to the lowest. The starts brought the free molecule down onto the layer or into a hole in it, or took its poses from the clean face, so a lower form may lie behind a barrier. Some were set aside, as it bonded to a spectator (2 starts); one of the slab's atoms left its site (1 start). Another learned potential relaxed the lowest again. DFT relaxed 5 of the proposed structures.", "reaction": "SiH3N(CH3)2(g) → SiH3N(CH3)2*", "its_energy_eV": {"covered": {"rev-vdW-DF2": -0.38, "r²SCAN+rVV10": -0.41, "optB88-vdW": -0.52, "RPBE": 0.26, "range": "0.78 eV, 199% of their mean size (0.14 eV without RPBE)", "signs": "differ, but only by RPBE's"}, "clean": {"rev-vdW-DF2": -1.31, "r²SCAN+rVV10": -1.43, "optB88-vdW": -1.33, "RPBE": -0.24}}, "rise_from_the_clean_face_eV": {"rev-vdW-DF2": 0.94, "r²SCAN+rVV10": 1.02, "optB88-vdW": 0.81, "RPBE": 0.5, "range": "0.52 eV, 64% of their mean size (0.21 eV without RPBE)", "signs": "agree"}, "in_rev-vdW-DF2": {"bonded": "it lies clear of the slab", "bonded_on_the_clean_face": "N to 1 Si", "bonds_to_the_slab_Å": "none, and the nearest contact is 3.11 Å", "own_bonds_Å": {"C1–N5": 1.45, "N5–C6": 1.45, "N5–Si10": 1.72, "Si10–H11": 1.49, "Si10–H12": 1.49, "Si10–H13": 1.51}, "bader_charge_e": 0.01, "bader_charges_e": {"C1": 0.36, "N5": -1.46, "C6": 0.36, "Si10": 2.76}, "work_function_eV": {"the_layer_alone": 3.69, "with_it": 3.58}, "wavenumbers_cm-1": "30 39 45 59 84 92 148 197 221 244 279 354 653 676 706 884 939 945 999 1060 1087 1132 1180 1281 1401 1424 1426 1432 1454 1476 2040 2146 2159 2861 2873 2904 2913 2999 3001", "to_the_nearest_spectators_Å": ["H7–H(l) 2.27", "H7–H(l) 2.63", "Si10–H(l) 3.24"], "structure_Å": "C1 0.00 0.00 5.89; H2 1.03 -0.34 5.71; H3 -0.19 -0.07 6.98; H4 -0.69 -0.71 5.39; N5 -0.18 1.37 5.44; C6 -1.50 1.90 5.69; H7 -2.30 1.33 5.17; H8 -1.74 1.87 6.77; H9 -1.57 2.95 5.36; Si10 0.93 2.15 4.38; H11 0.78 3.62 4.60; H12 2.31 1.69 4.74; H13 0.75 1.90 2.91; H(l) -1.94 0.10 3.29; H(l) -4.09 1.50 3.25; H(l) 2.03 -0.44 2.79"}, "notes": ["SiH3N(CH3)2* is bound differently on the clean face (N to 1 Si), so the two faces' values are of unlike states."], "run_times": ["a search for a fragment's layers with the learned potential PET-MAD (165 atoms): 5,395 s on 16 vCPUs (AMD EPYC).", "anneals by molecular dynamics, and relaxations with a learned potential, and not DFT (129 atoms): 86 s on one shared H100.", "relaxations with a learned potential, and not DFT, 2 runs (129 to 142 atoms): 1 to 2 s each on one shared H100.", "rev-vdW-DF2 relaxation of a slab in our DFT code, 10 runs (129 to 142 atoms): 134 to 564 s each on 16 vCPUs (AMD EPYC, Intel Xeon).", "rev-vdW-DF2 single point on a slab in our DFT code, with a search for lower electronic states, 4 runs (129 to 142 atoms): 27 to 948 s each on 16 vCPUs (AMD EPYC).", "a search for a fragment's poses with the learned potential PET-MAD (97 atoms): 691 s on 16 vCPUs (Intel Xeon).", "a search for a fragment's poses among spectators with the learned potential PET-MAD (142 atoms): 1,154 s on 16 vCPUs (Intel Xeon).", "r²SCAN+rVV10 single point on a slab in our DFT code, with a search for lower electronic states, 2 runs (129 to 142 atoms): 130 to 157 s each on 16 vCPUs (AMD EPYC).", "optB88-vdW single point on a slab in our DFT code, with a search for lower electronic states, 2 runs (129 to 142 atoms): 48 to 58 s each on 16 vCPUs (AMD EPYC).", "RPBE single point on a slab in our DFT code, with a search for lower electronic states, 2 runs (129 to 142 atoms): 61 to 127 s each on 16 vCPUs (Intel Xeon).", "rev-vdW-DF2 force constants of an adsorbate by finite differences in our DFT code, 3 runs (142 atoms): 363 to 474 s each on 16 vCPUs (AMD EPYC)."]}